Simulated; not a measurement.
{"formula": "Sr2CaAlO4F", "space_group": "Fmmm", "property": "spin–orbit splittings at the band edges", "method": {"name": "r²SCAN with spin–orbit coupling", "program": "dft", "known_error": "In our tests on 11 semiconductors with no atom heavier than tellurium, r²SCAN's split-off energies were typically 5% under the measured ones (in Carrier and Wei, arXiv:cond-mat/0403409), while its gaps are usually too narrow, and its spin splittings have had only one test against measurement (Sakano et al., arXiv:1205.3005)."}, "notes": ["The bands, and so the gap, were made self-consistent with spin–orbit coupling, with no atom moved.", "The crystal has an inversion, which with time reversal keeps every level twofold, so no band's spins are split.", "Coordinates of k are in the reciprocal axes of the conventional cell.", "The remaining notes are on the crystal's structure and ground state.", "The gap in r²SCAN is typically 20 to 30% too narrow, by our tests."], "values": {"r²SCAN_gap_without_the_coupling_eV": 5.25, "r²SCAN_gap_with_the_coupling_eV": 5.25, "valence_top_at": "zone-boundary point k = (1, 0, 0)", "conduction_bottom_at": "Γ", "valence_spin_splitting_meV": 0, "valence_spin_splitting_coefficient_α_eV_Å": 0, "conduction_spin_splitting_meV": 0, "conduction_spin_splitting_coefficient_α_eV_Å": 0}, "structure": {"cell": {"a": 9.25, "b": 9.504, "c": 10.973}, "sites": [["Sr", "8f", 0.25, 0.25, 0.25], ["Sr", "8h", 0, 0.1674, 0], ["Ca", "8g", 0.3316, 0, 0], ["Al", "8i", 0, 0, 0.2496], ["O", "16m", 0, 0.1404, 0.3543], ["O", "16n", 0.1475, 0, 0.1455], ["F", "8e", 0.25, 0.25, 0]], "relaxed_in": "r²SCAN", "starting_structure": "a calculated one from the Materials Project"}, "ground_state": {"method": "r²SCAN", "program": "dft", "energy_above_hull_meV_per_atom": 15, "magnetic_order": "none"}, "notes_on_the_results": {"notes": ["Without the coupling, neither edge is a threefold level that lies clear of the other bands, so no split-off energy is given."]}, "run_times": {"this_property": ["r²SCAN+SOC single point with band energies (18 atoms, 4×4×4 k-mesh, with a search for the band edges over many further k-points): 16 s on 16 vCPUs (AMD EPYC)."]}}